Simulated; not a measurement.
{"formula": "RuCu5Zn6", "space_group": "Immm", "property": "Bader charges", "method": {"name": "r²SCAN, with Bader's analysis of the density", "program": "our DFT code", "known_error": "In our tests on over 100 crystals, our DFT code's and VASP's mean charges of an element differed by 0.01 e in the median, and by about 0.3 e at most, in perchlorates, where our DFT code's match a calculation with all the electrons."}, "notes": ["A Bader charge is not an oxidation state: in a salt it's usually smaller, and in an alloy it also counts how the atoms share the space.", "Our own script averages the atoms' charges, and gives any maximum of the density on a bond between two like atoms of a non-metal or metalloid to those atoms.", "Electrons between the atoms, as in an electride, count as an atom's unless the density has a maximum there."], "values": {"mean_charges_e": {"Ru": -0.57, "Cu": -0.13, "Zn": 0.2}, "mean_basin_volumes_Å3": {"Ru": 16.9, "Cu": 12.6, "Zn": 12.0}}, "structure": {"cell": {"a": 4.221, "b": 5.639, "c": 12.754}, "sites": [["Ru", "2a", 0, 0, 0], ["Cu", "2d", 0.5, 0, 0.5], ["Cu", "4i", 0, 0, 0.3328], ["Cu", "4j", 0.5, 0, 0.164], ["Zn", "4h", 0, 0.245, 0.5], ["Zn", "8l", 0, 0.2507, 0.1686]], "relaxed_in": "r²SCAN", "starting_structure": "a calculated one from the Alexandria database"}, "ground_state": {"method": "r²SCAN", "program": "our DFT code", "energy_above_hull_meV_per_atom": 33, "magnetic_order": "none"}, "run_times": {"this_property": ["Our DFT code, r²SCAN single point with Bader charges (12 atoms, 576 k-points): 59 s on 4 vCPUs (AMD EPYC)."]}}